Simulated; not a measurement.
{"formula": "Ni3Sb4O6F6", "space_group": "I-43m", "property": "lattice thermal conductivity", "of": {"temperature_K": 300}, "method": {"name": "the phonons' Boltzmann equation by relaxation times, with three-phonon and isotope scattering but none by spins, and wave-like tunnelling between branches, on forces from r²SCAN+U", "program": "The DFT code and phono3py 4.13, with our own scripts for the force constants", "known_error": "In our tests near 300 K, some in PBEsol, crystals that were too anharmonic for this method or had imaginary modes came out at 0.3 to 4 times the measured value."}, "notes": ["The forces are those of the antiferromagnetic state that was calculated, at 0 K. Heat that the spins carry is left out, and so is their scattering of phonons. That scattering would lower the lattice's part, above all where the spins are disordered. In our test at 300 K, MnF₂, MnO and MnTe, and NiO and Fe₂O₃ with a U, came out at 0.7 to 1.4 times their measured conductivities, but Cr₂O₃ at 3.4 times.", "The values leave out spin–orbit coupling.", "The remaining notes are on the crystal's structure and ground state.", "In our tests on oxides of divalent Mn or Ni, the gap in r²SCAN with a U was mostly too narrow, by up to 1.8 eV.", "r²SCAN+U can choose the wrong magnetic order, or give one to a crystal that really has none."], "caution": "Some of these results are doubtful; see the notes after them.", "values": {"conductivity_W_per_m_K": null}, "structure": {"cell": {"a": 8.104}, "sites": [["Ni", "6b", 0, 0.5, 0.5], ["Sb", "8c", 0.1622, 0.1622, 0.1622], ["O", "12e", 0.251, 0, 0], ["F", "12d", 0.25, 0.5, 0]], "relaxed_in": "r²SCAN+U (U = 2.4 eV on Ni)", "starting_structure": "a measured one from the Crystallography Open Database"}, "ground_state": {"method": "r²SCAN+U", "program": "dft", "energy_above_hull_meV_per_atom": 0, "magnetic_order": "antiferromagnetic"}, "notes_on_the_results": {"notes": ["The conductivity isn't settled, since the fitted force constants give imaginary phonons, among them one of 6i cm⁻¹ at Γ, with 53% of its kinetic energy on F, 33% on Sb and 14% on O, which may be the fit's error or a real instability.", "With the imaginary modes simply left out, phono3py gives 1.5 W/(m K) at 300 K, as a mean over directions. That is by relaxation times and tunnelling, and without four-phonon scattering. It may be far off, and counts as no value. In our test in DFT, five real crystals with modes of up to 110i cm⁻¹ came out at 0.3 to 1.9 times their measured conductivities.", "Its harmonic spectrum, by frozen waves, leaves it unsettled whether any mode is imaginary. The lowest came out at 11i cm⁻¹ at H."]}, "run_times": {"this_property": ["Drawing of randomly displaced supercells: 2 s on 4 vCPUs (AMD EPYC).", "r²SCAN+U single point, 30 runs (spin-polarised): from 46 s (114 atoms, 4 k-points) to 2.4 min (190 atoms, 4 k-points) on 16 vCPUs (AMD EPYC), summing to 38 min.", "PBEsol+U single point (38 atoms, 3×3×3 k-mesh, spin-polarised): 25 s on 4 vCPUs (AMD EPYC).", "PBEsol+U single point (38 atoms, 5×5×5 k-mesh, spin-polarised): 18 s on 16 vCPUs (AMD EPYC).", "PBEsol+U relaxation (38 atoms, 3×3×3 k-mesh, spin-polarised, 6 steps): 17 s on 16 vCPUs (AMD EPYC).", "PBEsol+U single point with band energies, 2 runs (38 atoms, 5×5×5 k-mesh, spin-polarised): 77 s (bands at 15 k-points) and 83 s (bands at 26 k-points) on 16 vCPUs (AMD EPYC).", "PBEsol+U DFPT permittivity and Born charges with their ground state (38 atoms, 3×3×3 k-mesh, 4×4×4 k-mesh for the field's response in a reduced basis, spin-polarised): 7.0 min on 16 vCPUs (AMD EPYC).", "phono3py, harmonic phonons, after a fit of force constants to given forces (19 atoms, 343 q-points): 27 s on 16 vCPUs (AMD EPYC).", "phono3py, phonon Boltzmann transport by relaxation times with three-phonon scattering, after a fit of force constants to given forces (19 atoms, 343 q-points): 53 s on 16 vCPUs (AMD EPYC).", "Together these used 13 vCPU-hours."]}}